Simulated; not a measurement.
{"formula": "FrMoF6", "space_group": "Immm", "property": "effective masses", "method": {"name": "r²SCAN+U without spin–orbit coupling or phonons, as the bare bands' conductivity masses, averaged over each edge's carriers at 300 K", "program": "The DFT code and BoltzTraP2 26.3.1"}, "notes": ["A carrier's mass is the harmonic mean over directions.", "The distance to the next band is the least at one k-point, among the states within 0.1 eV of the edge.", "A density-of-states mass is that of one band with both spins which would hold as many carriers.", "Spin–orbit coupling on its heavy atoms can change the masses markedly.", "The moments are held in their order, which a real crystal may have lost at 300 K. Another order, even of nearly the same energy, can halve or double a heavy mass.", "Values are capped at 50 mₑ. A heavier mass is only rough, and the interpolation's noise can make it far too light.", "These masses can depend strongly on the U, and with the same U two codes differed by a quarter in one of our tests. Real carriers in such a crystal may hop as small polarons, which are left out.", "Coordinates of k are in the reciprocal axes of the conventional cell.", "The remaining notes are on the crystal's structure and ground state.", "Nearly all the compounds of Fr from which the hull is built are copies of like elements' compounds, so a missing competing phase is likelier than usual.", "The gap in r²SCAN+U may be too narrow, but a U on Mo or W can also open a gap in a crystal that is really a metal.", "r²SCAN+U can choose the wrong magnetic order, or give one to a crystal that really has none.", "A U can give moments to a compound with one d electron that really has none, as it does the metal SrVO₃, and VO₂, whose ions really pair.", "With a U, an order of the d orbitals can distort a crystal far more than it really does."], "caution": "Some of these results are doubtful; see the notes after them.", "values": {"electron_mass_mₑ": "over 50", "electron_masses_by_direction_mₑ": {"along b": 39, "along a": 44, "along c": "over 50"}, "electron_density_of_states_mass_mₑ": 18, "effective_density_of_conduction_states_at_300_K_per_cm3": 1.9e+21, "conduction_bottom_at": "zone-boundary point k = (0, 0, 1)", "distance_to_the_next_conduction_band_of_its_spin_eV": 0.0, "distance_to_the_conduction_bottom_of_the_other_spin_eV": 0.53, "hole_mass_mₑ": "over 50", "hole_masses_by_direction_mₑ": {"along c": "over 50", "along a": "over 50", "along b": "over 50"}, "hole_density_of_states_mass_mₑ": 22, "effective_density_of_valence_states_at_300_K_per_cm3": 2.7e+21, "valence_top_at": "zone-boundary point k = (0, 0, 1)", "distance_to_the_next_valence_band_of_its_spin_eV": "over 3", "distance_to_the_valence_top_of_the_other_spin_eV": 2.99}, "structure": {"cell": {"a": 6.976, "b": 7.155, "c": 9.93}, "sites": [["Fr", "2a", 0, 0, 0], ["Mo", "2c", 0.5, 0.5, 0], ["F", "4i", 0, 0, 0.3078], ["F", "8n", 0.314, 0.3096, 0]], "relaxed_in": "r²SCAN+U (U = 2.7 eV on Mo)", "starting_structure": "a guess, made by putting other elements into another crystal's structure, with its cell estimated from like compounds, by learned potentials and a fit to DFT's volumes"}, "ground_state": {"method": "r²SCAN+U", "program": "dft", "energy_above_hull_meV_per_atom": 0, "magnetic_order": "ferromagnetic", "kind_of_order_is_decided_in_this_method": false}, "notes_on_the_results": {"notes": ["Electrons, whose edge lies at the zone-boundary point k = (0, 0, 1): 38.9 mₑ along b, 44.4 along a and 95 along c, with a harmonic mean of 51. Their density-of-states mass, that of one band with both spins which would hold as many carriers as all their valleys do, is 18.1 mₑ. At the edge's own wavevector, the next band of its spin lies 0.07 eV higher. Among the states within 0.1 eV of the edge, that vertical distance falls to zero. The other spin's edge lies about 0.53 eV higher.", "Holes, whose edge lies at the zone-boundary point k = (0, 0, 1): 190 mₑ along c, 350 along a and 410 along b, with a harmonic mean of 290. Their density-of-states mass, that of one band with both spins which would hold as many carriers as all their valleys do, is 22.4 mₑ. At the edge's own wavevector, the next band of its spin lies 3.17 eV lower. Among the states within 0.1 eV of the edge, that vertical distance falls to about 3.09 eV. The other spin's edge lies about 2.99 eV lower.", "The remaining notes are on the crystal's structure and ground state.", "The crystal's relaxation began in space group Fm-3m with 8 atoms in the primitive cell, and didn't keep that symmetry.", "The magnetic order is undecided, since the lowest states are too close to rank with confidence."], "on_the_method": {"known_error": "We have no test on magnets or on bands as narrow as its electrons' and holes', whose masses depend strongly on the functional and the U, and whose real carriers often hop as small polarons."}}, "run_times": {"this_property": ["r²SCAN+U single point with band energies, 4 runs (8 atoms, 192 k-points, spin-polarised): from 18 s (bands at 36 k-points) to 40 s (bands at 320 k-points) on 16 vCPUs (AMD EPYC), summing to 1.8 min.", "BoltzTraP2, band interpolation and Boltzmann transport (8 atoms, 3 bands, 46 irreducible k-points): 5 s on 4 vCPUs (AMD EPYC).", "Together these used 28 vCPU-minutes."]}}